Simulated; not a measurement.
{"formula": "CeMoO4Cl", "space_group": "P2_1/c", "property": "electric field gradients and quadrupole couplings", "method": {"name": "r²SCAN+U (U = 1 eV on Ce and 2.7 eV on Mo)", "program": "dft", "known_error": "In our tests on 74 crystals, none a known magnet or with a U, 83 quadrupole couplings lay typically 10% from the measured ones, but small ones can be far off, and in four salts with nearly degenerate d orbitals Fe's Mössbauer splittings were mostly 1.6 to 3 times too large."}, "notes": ["The gradients are for atoms at rest. Vzz is the tensor's principal value of largest size. A coupling is the size of eQVzz/h, for the isotope's tabulated quadrupole moment Q (Stone, IAEA, INDC(NDS)-0833, 2021). A site's number counts its element's sites in the structure's order.", "Spin–orbit coupling is left out, which can move the gradients at and beside Ce. In our tests it moved some heavy elements' by next to nothing, and Bi's in Bi₂Se₃ by over half.", "The gradients are those of the magnetic state, whose order, uneven filling of the orbitals or slight distortion can give a site a gradient or an asymmetry that the structure's symmetry forbids. Where it makes a site's atoms differ, the largest is given. An NQR line leaves out the hyperfine field of that order, which would split it.", "The remaining notes are on the crystal's structure and ground state.", "In our tests on UO₂, CeO₂ and CeF₃, the gap in r²SCAN+U was about 1 to 3 eV too narrow (against the measured gaps in Chen and Kaltsoyannis, J. Phys. Chem. C 126, 11426, 2022; Lukens et al., Chemical Science, 2023; and Itoh et al., Journal of Luminescence, 2009).", "r²SCAN+U can choose the wrong magnetic order, or give one to a crystal that really has none."], "caution": "Some of these results are doubtful; see the notes after them.", "values": {"sites": {"Ce": {"Vzz_1e21_V_per_m2": null}, "Mo": {"Vzz_1e21_V_per_m2": 9.29, "asymmetry": 0.13, "isotope": "95Mo", "quadrupole_coupling_size_MHz": 4.94, "highest_NQR_line_MHz": 1.48}, "O1": {"Vzz_1e21_V_per_m2": 3.52, "asymmetry": 0.75, "isotope": "17O", "quadrupole_coupling_size_MHz": 2.18, "highest_NQR_line_MHz": 0.601}, "O2": {"Vzz_1e21_V_per_m2": 3.45, "asymmetry": 0.82, "isotope": "17O", "quadrupole_coupling_size_MHz": 2.14, "highest_NQR_line_MHz": 0.583}, "O3": {"Vzz_1e21_V_per_m2": -2.7, "asymmetry": 0.91, "isotope": "17O", "quadrupole_coupling_size_MHz": 1.67, "highest_NQR_line_MHz": 0.448}, "O4": {"Vzz_1e21_V_per_m2": 2.64, "asymmetry": 0.59, "isotope": "17O", "quadrupole_coupling_size_MHz": 1.64, "highest_NQR_line_MHz": 0.463}, "Cl": {"Vzz_1e21_V_per_m2": -3.37, "asymmetry": 0.73, "Vzz_axis": "at 71° to its shortest bond (to Ce)", "isotope": "35Cl", "quadrupole_coupling_size_MHz": 6.65, "highest_NQR_line_MHz": 3.61}}}, "structure": {"cell": {"a": 9.601, "b": 5.861, "c": 7.877, "beta": 89.81}, "sites": [["Ce", "4e", 0.2097, 0.6959, 0.3728], ["Mo", "4e", 0.3561, 0.2478, 0.0904], ["O", "4e", 0.2645, 0.5181, 0.0949], ["O", "4e", 0.271, 0.5118, 0.656], ["O", "4e", 0.343, 0.1808, 0.87], ["O", "4e", 0.4646, 0.7349, 0.8783], ["Cl", "4e", 0.0212, 0.2349, 0.8744]], "relaxed_in": "r²SCAN+U (U = 1 eV on Ce and 2.7 eV on Mo)", "starting_structure": "a calculated one from the Materials Project"}, "ground_state": {"method": "r²SCAN+U", "program": "dft", "energy_above_hull_meV_per_atom": 0, "magnetic_order": "ferromagnetic", "kind_of_order_is_decided_in_this_method": false}, "notes_on_the_results": {"notes": ["In 10²¹ V/m², Vzz comes out as −9.47 (asymmetry 0.44) at Ce. That isn't given as a value, since the f shell may be partly filled, and this calculation can't be relied on for which of its orbitals are filled.", "By Löwdin's projections, Cl's p orbital along the axis of Vzz holds 1.87 electrons, and the two across it 1.81 each on average. These counts move charge from anions to cations, so they compare only between sites with like neighbours, and to about 0.03 electron. In our tests an imbalance of under 0.2 electron followed the gradient poorly.", "Where the asymmetry is near 1, Vzz's sign and axis say little.", "The remaining notes are on the crystal's structure and ground state.", "The crystal's relaxation began in space group P2_1/c with 56 atoms in the primitive cell, and ended within 0.03 Å of a smaller cell in that group.", "The magnetic order is undecided, since the lowest states are too close to rank with confidence.", "The electrons with a U may settle in several states, and this is the lowest that a search found in this cell."]}, "run_times": {"this_property": ["r²SCAN+U single point with electric field gradients (56 atoms, 48 k-points, spin-polarised): 4.9 min on 16 vCPUs (AMD EPYC).", "r²SCAN+U single point (56 atoms, 48 k-points, spin-polarised): 9.6 min on 16 vCPUs (Intel Xeon).", "Together these used 3.9 vCPU-hours."]}}